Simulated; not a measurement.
{"formula": "C4H8N2O5", "space_group": "Pnma", "property": "Bader charges", "method": {"name": "r²SCAN+rVV10, with Bader's analysis of the density", "program": "our DFT code", "known_error": "In our tests on over 100 crystals, our DFT code's and VASP's mean charges of an element differed by 0.01 e in the median, and by about 0.3 e at most, in perchlorates, where our DFT code's match a calculation with all the electrons."}, "notes": ["Sites are numbered by element in the order of the structure's list, and are given only where an element's atoms differ by 0.05 e or more.", "A Bader charge is not an oxidation state: in a salt it's usually smaller, and in an alloy it also counts how the atoms share the space.", "Our own script averages the atoms' charges, and gives any maximum of the density on a bond between two like atoms of a non-metal or metalloid to those atoms.", "The remaining notes are on the crystal's structure and ground state.", "In a crystal of molecules, the gap in r²SCAN+rVV10 was typically 35 to 45% narrower than by G₀W₀ in our tests."], "structure": {"cell": {"a": 12.602, "b": 5.778, "c": 8.763}, "sites": [["C", "4c", 0.015, 0.25, 0.1293], ["C", "4c", 0.0765, 0.25, 0.3917], ["C", "4c", 0.1894, 0.25, 0.3385], ["C", "4c", 0.2057, 0.25, 0.1692], ["H", "4c", 0.1304, 0.25, 0.9616], ["H", "4c", 0.1409, 0.25, 0.6846], ["H", "4c", 0.2514, 0.25, 0.771], ["H", "4c", 0.4233, 0.25, 0.6601], ["H", "4c", 0.441, 0.25, 0.8392], ["H", "4c", 0.42, 0.25, 0.1806], ["H", "8d", 0.2298, 0.0989, 0.3863], ["O", "4c", 0.0539, 0.25, 0.5282], ["O", "4c", 0.1743, 0.25, 0.785], ["O", "4c", 0.2934, 0.25, 0.1087], ["O", "4c", 0.3877, 0.25, 0.759], ["O", "4c", 0.4398, 0.25, 0.459], ["N", "4c", 0.1176, 0.25, 0.0794], ["N", "4c", 0.4987, 0.25, 0.2154]], "relaxed_in": "r²SCAN+rVV10", "starting_structure": "a measured one from the Crystallography Open Database"}, "values": {"mean_charges_e": {"C": 1.26, "H": 0.49, "O": -1.25, "N": -1.36}, "charges_of_unlike_sites_e": {"C1": 2.01, "C2": 1.53, "C3": -0.04, "C4": 1.53, "H1": 0.56, "H2": 0.63, "H3": 0.64, "H4": 0.63, "H5": 0.63, "H6": 0.55, "H7": 0.14}, "mean_basin_volumes_Å3": {"C": 5.7, "H": 2.7, "O": 17.6, "N": 13.2}}, "ground_state": {"method": "r²SCAN+rVV10", "program": "our DFT code", "energy_above_hull_meV_per_atom": 88, "magnetic_order": "none"}, "notes_on_the_results": {"notes": ["The remaining notes are on the crystal's structure and ground state.", "Its volume ends 9% smaller and its cell's b ends 7% shorter than in the measured structure from which it began. The calculation leaves out thermal and zero-point expansion."]}, "run_times": {"this_property": ["Our DFT code, r²SCAN+rVV10 single point with Bader charges (76 atoms, 60 k-points): 33 s on 16 vCPUs (Intel Xeon)."]}}